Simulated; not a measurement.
{"formula": "In3AlAs4", "space_group": "P-43m", "property": "a dopant's or impurity's charge states, levels and formation energy", "of": {"defect": "interstitial Cr"}, "series": ["Guests between the atoms in In3AlAs4 (P-43m)", "Cr between the atoms in different crystals"], "results": {"r²SCAN+rVV10": {"method": {"name": "r²SCAN+rVV10 supercell at one k-point, searched from several starting structures in PBEsol, corrected for its size, and set against HSE06's band edges, with the energies of the states that are stable or nearly so from a larger supercell of 96 atoms at four k-points", "program": "VASP 6.6.1 for the supercells and the alignment of the band edges, and our DFT code for the host's permittivities, gap in HSE06 and competing phases, with our own scripts for the search, the relaxations and the size correction", "known_error": "As it's run here, against 10 measured levels of interstitials (all in Si or Ge), this method was 0.08 eV off on average, or 7% of the gap (18% at worst), where guessing mid-gap is 27% off. Any that it didn't find in the gap (2) count as at its edge. That passed our mark. The tests of the method as it's run here weren't blind: the calculation, and our rules for which values count, were refined after results on those cases had been seen, though nothing was fitted to them. Formation energies were checked only for 8 interstitial 3d metals in Si, and were 0.43 eV (16%) from measured ones on average, and mostly too low.", "formation_energies": "They are VASP's, all shifted by under 0.01 eV, which is our DFT code's difference from it on single points at a charge of +1, each with its own elements. That is because VASP's PAW files here are lighter."}, "values": {"host_band_gap_in_HSE06_eV": 1.04, "stable_charges": [2, 1, 0], "further_charges_may_be_stable": true, "transition_levels": [{"charges": "+2/+1", "above_valence_band_eV": 0.13, "below_conduction_band_eV": 0.91}, {"charges": "+1/0", "above_valence_band_eV": null, "below_conduction_band_eV": null}], "formation_energy_with_fermi_level_at_valence_band_top_eV": {"+2": 0.61, "+1": 0.74, "0": null}, "formation_energy_with_fermi_level_in_mid_gap_eV": 1.26, "growth_for_these_energies": {"favours_the_defect": "most", "chemical_potentials_from_elements_at_0_K_eV": {"Cr": -0.11}, "in_equilibrium_with": ["the phases into which the crystal would decompose, in its place", "elemental In", "solid InAs from the Materials Project", "solid CrAs (structure from our own calculations)"]}, "unpaired_electrons": {"+2": 4, "+1": 5}}, "bader_charges": {"method": "Bader's partition of r²SCAN+rVV10's density in our DFT code, on VASP's structures and spins, in units of e. They are usually much smaller than formal charges.", "by_the_cell's_charge": {"+2": {"guest": 0.89, "nearest_neighbours": [{"element": "In", "count": 2, "mean_charge": 0.82, "in_the_perfect_crystal": 0.84}, {"element": "Al", "count": 2, "mean_charge": 2.07, "in_the_perfect_crystal": 2.08}, {"element": "As", "count": 4, "mean_charge": -1.21, "in_the_perfect_crystal": -1.15}]}, "+1": {"guest": 0.71, "nearest_neighbours": [{"element": "In", "count": 4, "mean_charge": 0.81, "in_the_perfect_crystal": 0.84}, {"element": "Al", "count": 2, "mean_charge": 2.07, "in_the_perfect_crystal": 2.08}, {"element": "As", "count": 4, "mean_charge": -1.24, "in_the_perfect_crystal": -1.15}]}}}, "second_code": {"method": "Our DFT code repeated the stable states in r²SCAN+rVV10 as single points on VASP's structures and spins, with its own PAW files and its own energies of the elements. It then searched each for a lower electronic state, with the spin free and the atoms held. The structures, the band edges, any change in a larger supercell and any hydrogen-like estimate are taken from the first calculation, so those aren't checked.", "levels_above_valence_band": {"(+2/+1)": {"VASP_eV": 0.13, "dft_eV": 0.15, "difference_as_percent_of_the_gap": 2.6}}, "formation_energy_from_the_elements_in_mid_gap": {"VASP_eV": 1.14, "dft_eV": 1.14, "difference_as_percent": 0.3}, "search_by_charge": {"+2": "It found no state more than 0.05 eV lower.", "+1": "It found no state more than 0.05 eV lower."}}}, "HSE06": {"method": {"name": "HSE06 supercell at one k-point, with the atoms relaxed from where r²SCAN+rVV10 left them after a search in PBEsol, and corrected for its size, with r²SCAN+rVV10's changes of energy in a larger supercell of 96 atoms at four k-points", "program": "Our DFT code, after the semilocal runs in VASP 6.6.1, with our own scripts for the search, the relaxations and the size correction", "known_error": "As it's run here, against 9 measured levels of interstitials (all in Si or Ge), this method was 0.13 eV off on average, or 12% of the gap (28% at worst), where guessing mid-gap is 26% off. Any that it didn't find in the gap (2) count as at its edge. That missed our pass mark, since it lacked over a fifth of the levels. It gave no value for 1 more. The tests of the method as it's run here weren't blind: the calculation, and our rules for which values count, were refined after results on those cases had been seen, though nothing was fitted to them."}, "values": {"host_band_gap_eV": 1.04, "stable_charges": [2, 1, 0], "further_charges_may_be_stable": true, "transition_levels": [{"charges": "+2/+1", "above_valence_band_eV": 0.09, "below_conduction_band_eV": 0.95}, {"charges": "+1/0", "above_valence_band_eV": null, "below_conduction_band_eV": null}]}}, "DD-RSH-CAM": {"method": {"name": "DD-RSH-CAM supercell at one k-point, with the atoms relaxed from where r²SCAN+rVV10 left them after a search in PBEsol, and corrected for its size, with r²SCAN+rVV10's changes of energy in a larger supercell of 96 atoms at four k-points", "program": "Our DFT code, after the semilocal runs in VASP 6.6.1, with our own scripts for the search, the relaxations and the size correction", "known_error": "As it's run here, against 9 measured levels of interstitials (all in Si or Ge), this method was 0.23 eV off on average, or 20% of the gap (54% at worst), and mostly too high, where guessing mid-gap is 26% off. Any that it didn't find in the gap (2) count as at its edge. That missed our pass mark, since it lacked over a fifth of the levels. It gave no value for 1 more. The tests of the method as it's run here weren't blind: the calculation, and our rules for which values count, were refined after results on those cases had been seen, though nothing was fitted to them."}, "values": {"host_band_gap_eV": 1.15, "stable_charges": [2, 1, 0], "further_charges_may_be_stable": true, "transition_levels": [{"charges": "+2/+1", "above_valence_band_eV": 0.23, "below_conduction_band_eV": 0.92}, {"charges": "+1/0", "above_valence_band_eV": null, "below_conduction_band_eV": null}], "capture_of_a_carrier": {"check_of_the_relaxation_energy": {"method": "r²SCAN+rVV10 in VASP, on its own structures, corrected for each cell's size", "in_the_first_supercell_at_one_k_point_eV": 0.15, "in_96_atoms_with_four_k_points_eV": 0.1}, "charge_before": 2, "captures": "electron", "zero_phonon_line_eV": 0.92, "relaxation_energy_eV": 0.15, "mean_phonon_energy_meV": 25, "huang_rhys_factor": 6.2, "classical_barrier_to_nonradiative_capture_eV": 0.96, "emission_peak_if_radiative_eV": 0.77, "emission_width_at_300_K_eV": 0.22}}}}, "formation_energy_from_the_elements_in_mid_gap": {"about": "The guest comes from its element at 0 K, and any atom that it replaces returns to its own, so no compound limits their chemical potentials. The Fermi level is in the middle of HSE06's gap, and each method has its own lowest charge there. The elements have r²SCAN's structures and magnetic orders in each method, but for weak moments and moves worth under 0.05 eV, and any change that r²SCAN found in a larger supercell is added in each. Unless it's noted otherwise, the r²SCAN and rev-vdW-DF2 values are VASP's, shifted by our DFT code's difference from it on single points in r²SCAN. The HSE06 value comes from the same code and supercells as its levels, with no dispersion forces. The rev-vdW-DF2 value comes from single points in VASP on r²SCAN's structures and spins, at each charge within 0.5 eV of the lowest in r²SCAN. HSE06's and rev-vdW-DF2's formation energies haven't been checked against measurements.", "r²SCAN+rVV10": {"program": "VASP, shifted towards our DFT code", "charge": 1, "energy_eV": 1.14}, "HSE06": {"no_value": "It isn't settled in this method."}, "rev-vdW-DF2": {"program": "VASP, shifted towards our DFT code", "charge": 1, "energy_eV": 1.68}, "agreement": {"on_the_sign": "they agree", "spread_eV": 0.54, "spread_as_percent_of_the_mean_size": 38}}, "explaining_quantities": {"about": "These are for the first supercell, and the charges that came out stable, except those whose energy is only an estimate. Each functional relaxes from the last one's structure, and stops once it's predicted to gain under 8 meV more (16 in r²SCAN, after its first step), so distances may be a few hundredths of an Å off its own minimum, or still the last one's. One k-point can split bonds that should be equal, by as much as 6% for a soft centre in a narrow gap, and so a splitting of that size doesn't show a real distortion. A guest's move off its site may be false too. Orbitals are Kohn–Sham ones at the supercell's one k-point, which misses the band edges, and count from that functional's own valence-band top with no correction for the cell's charge, so they aren't transition levels. The nearest atoms needn't all be bonded.", "host_band_edges_on_r²SCAN+rVV10's_structure_with_the_mean_potentials_aligned": {"r²SCAN+rVV10": {"valence_band_top_eV": 0.0, "conduction_band_bottom_eV": 0.74}, "HSE06": {"valence_band_top_eV": -0.17, "conduction_band_bottom_eV": 0.87}}, "host_static_permittivity_in_r²SCAN_principal_values": [13.6, 13.6, 13.6], "r²SCAN+rVV10": {"moments_and_shares": "within VASP's atomic spheres", "by_charge": {"+2": {"no_atom_moved_in_this_functional": true, "nearest_atoms_Å": {"As": [2.55, 2.56, 2.56, 2.56], "In": [3.04, 3.05, 3.11, 3.12], "Al": [3.08, 3.08]}, "largest_move_of_a_host_atom_Å": 0.14, "the_cell's_moment_μB": 4, "moment_on_the_guest_μB": 3.32, "highest_filled_orbital": {"eV": -0.14, "percent_on_the_guest": 47}, "lowest_empty_orbital": {"eV": 0.17, "percent_on_the_guest": 57}}, "+1": {"no_atom_moved_in_this_functional": true, "nearest_atoms_Å": {"As": [2.6, 2.6, 2.61, 2.61], "Al": [3.02, 3.02], "In": [3.05, 3.05, 3.05, 3.06]}, "largest_move_of_a_host_atom_Å": 0.09, "the_cell's_moment_μB": 5, "moment_on_the_guest_μB": 3.63, "highest_filled_orbital": {"eV": 0.24, "percent_on_the_guest": 64}, "lowest_empty_orbital": {"eV": 1.85, "percent_on_the_guest": 6}}}}, "HSE06": {"moments_and_shares": "Hirshfeld's and Voronoi's, in our DFT code", "by_charge": {"+2": {"nearest_atoms_Å": {"As": [2.56, 2.57, 2.57, 2.57], "In": [3.06, 3.07, 3.12, 3.13], "Al": [3.08, 3.09]}, "largest_move_of_a_host_atom_Å": 0.14, "the_cell's_moment_μB": 4, "moment_on_the_guest_μB": 3.63, "highest_filled_orbital": {"eV": -0.41, "percent_on_the_guest": 14}, "lowest_empty_orbital": {"eV": 0.73, "percent_on_the_guest": 48}}, "+1": {"nearest_atoms_Å": {"As": [2.61, 2.61, 2.62, 2.62], "Al": [3.02, 3.02], "In": [3.05, 3.05, 3.06, 3.06]}, "largest_move_of_a_host_atom_Å": 0.1, "the_cell's_moment_μB": 5, "moment_on_the_guest_μB": 4.1, "highest_filled_orbital": {"eV": -0.02, "percent_on_the_guest": 39}, "lowest_empty_orbital": {"eV": 2.23, "percent_on_the_guest": 8}}}}, "DD-RSH-CAM": {"moments_and_shares": "Hirshfeld's and Voronoi's, in our DFT code", "by_charge": {"+2": {"nearest_atoms_Å": {"As": [2.58, 2.58, 2.58, 2.59], "In": [3.07, 3.08, 3.13, 3.14], "Al": [3.08, 3.09]}, "largest_move_of_a_host_atom_Å": 0.15, "the_cell's_moment_μB": 4, "moment_on_the_guest_μB": 3.67, "highest_filled_orbital": {"eV": -0.54, "percent_on_the_guest": 4}, "lowest_empty_orbital": {"eV": 1.3, "percent_on_the_guest": 52}}, "+1": {"nearest_atoms_Å": {"As": [2.62, 2.62, 2.63, 2.63], "Al": [3.02, 3.02], "In": [3.06, 3.06, 3.06, 3.06]}, "largest_move_of_a_host_atom_Å": 0.1, "the_cell's_moment_μB": 5, "moment_on_the_guest_μB": 4.23, "highest_filled_orbital": {"eV": -0.21, "percent_on_the_guest": 27}, "lowest_empty_orbital": {"eV": 2.3, "percent_on_the_guest": 8}}}}}, "structure": {"host": {"relaxed_in": "r²SCAN+rVV10", "relaxed_by": "our DFT code", "cell": {"a": 5.973}, "sites": [["In", "3c", 0, 0.5, 0.5], ["Al", "1a", 0, 0, 0], ["As", "4e", 0.2392, 0.2392, 0.2392]], "starting_structure": "an ordered model of a disordered alloy, made by putting other elements into a structure from the Materials Project or the Crystallography Open Database and relaxing it with the learned potential PET-OMat"}, "defect_in_r²SCAN+rVV10": {"supercell_vectors_Å": [[-5.973, -5.973, 5.973], [-5.973, 5.973, 5.973], [-5.973, 0.0, -11.945]], "the_16_nearest_atoms_from_the_guest_by_charge_Å": {"+2": [["As", 1.58, 1.4, -1.43], ["As", 1.57, -1.41, 1.45], ["As", -1.58, 1.4, 1.44], ["As", -1.58, -1.41, -1.44], ["In", 0.0, -3.04, 0.0], ["In", 0.0, 3.05, 0.0], ["Al", 3.08, 0.0, 0.01], ["Al", -3.08, 0.0, 0.0], ["In", 0.02, -0.01, -3.11], ["In", -0.01, -0.02, 3.12], ["As", -4.44, 1.43, -1.45], ["As", 4.44, 1.44, 1.46], ["As", 4.46, -1.44, -1.43], ["As", -4.47, -1.44, 1.44], ["As", 1.56, 4.53, 1.45], ["As", -1.57, 4.53, -1.44]], "+1": [["As", 1.59, -1.45, 1.45], ["As", -1.59, -1.45, -1.46], ["As", 1.59, 1.47, -1.46], ["As", -1.59, 1.47, 1.46], ["Al", -3.02, 0.02, -0.01], ["Al", 3.02, 0.02, 0.01], ["In", 0.01, 0.01, 3.05], ["In", 0.0, -3.05, 0.0], ["In", 0.0, 0.01, -3.05], ["In", 0.0, 3.06, 0.0], ["As", -4.44, -1.41, 1.41], ["As", 4.42, 1.45, 1.44], ["As", 4.44, -1.41, -1.41], ["As", -4.42, 1.45, -1.44], ["As", -1.57, -4.55, 1.45], ["As", -1.57, 1.45, -4.55]]}}}, "notes": {"on all the methods": ["Charges from +4 to −4 were calculated, in a supercell of 48 atoms whose images lie 10.3 Å apart. There, at one mean-value k-point, away from Γ, VASP relaxed 107 defect structures with PBEsol, and then, with r²SCAN+rVV10, the best at each charge that the defect held. A relaxation stops, often at its first step in the second functional, once it is predicted to gain under 4 meV more in the first or 8 meV in the second (16 after its first step), and that gain is counted. One that runs out of steps may have up to 50 meV left. The size correction (after Kumagai and Oba) uses a static permittivity of 13.6. Of the structures in PBEsol, 36 began from random places, at charges of +3, +2 and +1. Where PBEsol left other forms near the best there, the lowest few were relaxed in r²SCAN+rVV10 too. Last, three in PBEsol began from the best structure of a nearby charge. That stage found no clearly lower state that is counted.", "Only its likeliest places and some random ones were calculated, so a lower one may have been missed.", "A guest that takes a host atom's site, and leaves that atom between the others, can count as this defect too, but the search often misses such forms. The values aren't compared with those of the two as separate defects, which may cost less.", "Only the nearest neighbours are listed, so longer bonds may be left out.", "Every value leaves out spin–orbit coupling, which in r²SCAN+rVV10 narrows the host's gap by 0.10 eV (14%).", "The host was relaxed with its symmetry kept. On a coarser k-mesh that both codes took, VASP's gap with the supercell's PAW files differs from our DFT code's in HSE06 by −0.013 eV (−1.3%), and in DD-RSH-CAM by −0.074 eV (−6.4%). The conduction-band bottom is set by our DFT code's gap, so depths below it from VASP's cells would change by as much against VASP's own.", "DD-RSH-CAM's share of exact exchange comes from the electronic permittivity in r²SCAN, and wasn't made self-consistent. Fitted to the screening in the random-phase approximation on r²SCAN's bands, its inverse range is 1.17 Å⁻¹.", "The search can still miss a lower structure. In 91 settled defects of a random sample, twelve further random starting structures at each charge that they held lowered the least energy at some Fermi level by over 0.1 eV in 11, in r²SCAN's first supercell. The median of those falls was 0.4 eV (17% of the gap), and the largest 1.9 eV. Counting unstable charges too, 27 of 424 states fell by over 0.1 eV. This record's values include no such further random structures.", "To scale any error here, 0.1 eV is 9.6% of this crystal's gap in HSE06. The tests and other runs of ours that the methods' notes cite mostly used earlier builds of the programs."], "on r²SCAN+rVV10": ["Aligned by the mean electrostatic potential, HSE06's valence-band top lies 0.17 eV below r²SCAN+rVV10's, and its conduction-band bottom 0.13 eV above r²SCAN+rVV10's, whose gap is 0.74 eV with the supercell's settings. Unless it is said below, a deep level stays put while those edges move, so its depth changes by that edge's shift.", "With r²SCAN+rVV10, VASP also relaxed the states that are stable or nearly so in a larger supercell, of 96 atoms whose images lie 14.6 Å apart, and corrected them likewise. That changed their energies by −0.09 eV at +2 and −0.02 eV at +1. In that cell they and the perfect crystal were last relaxed with four k-points in place of one, which by itself changed their energies by up to 0.04 eV. The results include those changes, while the structures are the first cell's. Any other charge takes the change of the nearest one that was repeated. Counting from the valence-band top, the first cell alone gave (+2/+1) at 0.06 eV; (+1/0) not settled.", "The level (+1/0) isn't given: a further electron may well be held like the one before it, but this method can't show how deeply. It isn't known whether the defect can turn negative.", "At a charge of +2, with four unpaired electrons and 96% of the atoms' spin on one Cr, it has 4 As at 2.55 Å, 2 In at 3.05 Å and 2 Al at 3.08 Å. At a charge of +1, with five unpaired electrons and 94% of the atoms' spin on one Cr, it has 4 As at 2.60 Å, 2 Al at 3.02 Å and 4 In at 3.05 Å.", "These energies put the crystal 8 meV per atom above its competing phases of other formulas, which is within the functional's error, so it is taken as level with them, which narrows the chemical potentials' range or fixes them. From its element at 0 K, whatever else that would form, it costs 0.11 eV less.", "Where Cr has a partly filled d or f shell, its levels are less sure, since r²SCAN misplaces such a shell. That near the valence-band top, and at so high a charge, (+2/+1) may not lie in the gap at all, given the error of the correction for the cell's size.", "These further numbers aren't settled. By r²SCAN+rVV10's own states, at +4, +3, +2, +1, 0, −1, −2, −3 and −4, (+1/0) lies 1.12 eV inside the conduction band. A carrier in a wide orbital is counted from its band edge there, and moves with it from r²SCAN to HSE06. The energy of so spread an electron depends on the cell. At its one k-point, the perfect crystal's lowest empty level lies 1.37 eV above the conduction-band bottom.", "These numbers aren't settled, and are only for information. With the Fermi level at the valence-band top, the formation energy came out at 1.77 eV or less at a charge of 0. A bound isn't a run's energy, but that of the next charge with a weakly bound carrier added.", "With the Fermi level at the valence-band top, the formation energy is 1.75 eV at a charge of +4, 4.95 eV at −1, 6.91 eV at −2, 9.29 eV at −3 and 12.35 eV at −4. By these runs those charges are never stable, and in a larger cell the defect may not keep them.", "At a charge of +3, where it isn't stable, the last carriers may be the band's own, which only so small a cell holds near the defect. The level (+2/+1) lies inside r²SCAN's own valence band, and would leave the gap if it moved with that edge to HSE06's.", "The chemical potentials rest on energies at 0 K in r²SCAN+rVV10, by our DFT code, of the elements, the host and any competing phases, each relaxed within its symmetry and searched for lower magnetic states in small cells. Those phases were picked from lists of known and predicted crystals by earlier calculations and learned potentials' estimates, so one may have been missed. Unmeasured cells that seem to be only the host with a little of the guest weren't counted."], "on HSE06": ["Our DFT code then relaxed the perfect cell and nine of the defect's structures in HSE06, on the same lattice but without dispersion forces. The perfect cell's atoms hardly moved. The valence-band top and the gap of 1.04 eV are HSE06's by our DFT code for the crystal's own cell, whose atoms were relaxed likewise, but on a k-mesh and with its symmetry kept. That hardly changed the gap.", "At each structure's end our DFT code searched for a lower electronic state, with the net spin free. The atoms were held in that search, so it can miss a state that is lower only once they have moved. For the states that count it found none more than 0.03 eV lower.", "With r²SCAN+rVV10, VASP also relaxed the states that are stable or nearly so in a larger supercell, of 96 atoms whose images lie 14.6 Å apart, and corrected them likewise. That changed their energies by −0.09 eV at +2 and −0.02 eV at +1. In that cell they and the perfect crystal were last relaxed with four k-points in place of one, which by itself changed their energies by up to 0.04 eV. HSE06 wasn't run in that cell, and its energies at those charges are given the same changes. Any other charge takes the change of the nearest one that was repeated.", "As the Fermi level rises through the gap, the defect's charge goes from +2 to +1, then 0. (+2/+1) lies 0.09 eV above the valence-band top and 0.95 eV below the conduction-band bottom. (+1/0) isn't settled: at a charge of 0, a further electron may well be held like the one before it, but this method can't show by how much. It isn't known whether the defect can turn negative.", "Counting from the valence-band top, the study from r²SCAN+rVV10's energies, in the same gap, has (+2/+1) at 0.13 eV; (+1/0) not settled.", "At a charge of +2, with four unpaired electrons and 90% of the atoms' spin on one Cr, it has 4 As at 2.57 Å, 3 In at 3.06 to 3.12 Å and 2 Al at 3.09 Å. At a charge of +1, with five unpaired electrons and 82% of the atoms' spin on one Cr, it has 4 As at 2.62 Å, 2 Al at 3.02 Å and 4 In at 3.06 Å.", "The defect's own relaxation in HSE06 gained 0.01 eV at +4, 0.00 eV at +3, 0.01 eV at +2, 0.01 eV at +1, 0.00 eV at 0, 0.08 eV at −1, 0.03 eV at −2, 0.03 eV at −3 and 0.04 eV at −4.", "Where Cr has a partly filled d or f shell, its levels are less sure, since its starting structures and spins come from semilocal functionals, and a hybrid too can misplace such a shell. That near the valence-band top, and at so high a charge, (+2/+1) may not lie in the gap at all, given the error of the correction for the cell's size.", "These further numbers aren't settled. By HSE06's own states, at +4, +3, +2, +1, 0, −1, −2, −3 and −4, (+1/0) lies 1.10 eV inside the conduction band. The energy of so spread an electron depends on the cell. At its one k-point, the perfect crystal's lowest empty level lies 1.42 eV above the conduction-band bottom, and the electron gains up to 0.10 eV by exchange with itself."], "on DD-RSH-CAM": ["Our DFT code then relaxed the perfect cell and nine of the defect's structures in DD-RSH-CAM, on the same lattice but without dispersion forces. The perfect cell's atoms hardly moved. The valence-band top and the gap of 1.15 eV are DD-RSH-CAM's by our DFT code for the crystal's own cell, whose atoms were relaxed likewise, but on a k-mesh and with its symmetry kept. That hardly changed the gap. DD-RSH-CAM's share of exact exchange falls from 100% at short range to 9% at long range, which is the inverse of the crystal's electronic permittivity, and is half way between at 0.4 Å.", "At each structure's end our DFT code searched for a lower electronic state, with the net spin free. The atoms were held in that search, so it can miss a state that is lower only once they have moved. For the states that count it found none more than 0.03 eV lower.", "With r²SCAN+rVV10, VASP also relaxed the states that are stable or nearly so in a larger supercell, of 96 atoms whose images lie 14.6 Å apart, and corrected them likewise. That changed their energies by −0.09 eV at +2 and −0.02 eV at +1. In that cell they and the perfect crystal were last relaxed with four k-points in place of one, which by itself changed their energies by up to 0.04 eV. DD-RSH-CAM wasn't run in that cell, and its energies at those charges are given the same changes. Any other charge takes the change of the nearest one that was repeated.", "As the Fermi level rises through the gap, the defect's charge goes from +2 to +1, then 0. (+2/+1) lies 0.23 eV above the valence-band top and 0.92 eV below the conduction-band bottom. (+1/0) isn't settled: at a charge of 0, a further electron may well be held like the one before it, but this method can't show by how much. It isn't known whether the defect can turn negative.", "Counting from the valence-band top, the study from r²SCAN+rVV10's energies, in HSE06's gap of 1.0 eV, has (+2/+1) at 0.13 eV; (+1/0) not settled. That puts (+2/+1) 0.91 eV below HSE06's conduction-band bottom.", "At a charge of +2, with four unpaired electrons and 91% of the atoms' spin on one Cr, it has 4 As at 2.58 Å, 4 In at 3.07 to 3.14 Å and 2 Al at 3.08 Å. At a charge of +1, with five unpaired electrons and 85% of the atoms' spin on one Cr, it has 4 As at 2.62 Å, 2 Al at 3.02 Å and 4 In at 3.06 Å.", "The defect's own relaxation in DD-RSH-CAM gained 0.09 eV at +4, 0.04 eV at +3, 0.04 eV at +2, 0.01 eV at +1, 0.01 eV at 0, 0.16 eV at −1, 0.06 eV at −2, 0.11 eV at −3 and 0.11 eV at −4.", "At a charge of +2 the defect can capture an electron from the conduction-band bottom, which frees 0.92 eV. The atoms then move, by 2.1 amu^½ Å in mass-weighted distance, and give 0.15 eV to phonons, so the emission peaks at 0.77 eV. Of that relaxation, 0.03 eV is the correction for the cell's size, mostly for the ions' polarisation beyond it. The motion and its forces are only those within the cell. By the forces that set off that motion, the phonons' mean energy is 25 meV, and so the Huang–Rhys factor is 6.2. That makes the band 0.14 eV wide at half its height in the cold, and 0.22 eV at 300 K. The two states' parabolas cross 0.96 eV up, which is the classical barrier to capture without light. Any error in DD-RSH-CAM's gap passes into these energies. Stiff modes rule the phonons' mean energy, so the Huang–Rhys factor is a lower bound. This isn't the light of a transition within Cr's own d or f shells, which wasn't calculated. This hybrid's light, as it's calculated here, wasn't checked against measurement.", "Where Cr has a partly filled d or f shell, its levels are less sure, since its starting structures and spins come from semilocal functionals, and a hybrid too can misplace such a shell. That near the valence-band top, and at so high a charge, (+2/+1) may not lie in the gap at all, given the error of the correction for the cell's size.", "These further numbers aren't settled. By DD-RSH-CAM's own states, at +4, +3, +2, +1, 0, −1, −2, −3 and −4, (+1/0) lies 0.93 eV inside the conduction band. The energy of so spread an electron depends on the cell. At its one k-point, the perfect crystal's lowest empty level lies 1.33 eV above the conduction-band bottom, and the electron gains up to 0.16 eV by exchange with itself."]}, "run_times": ["HSE06 single point, with a search for lower states, in our DFT code (48 atoms): 263 s on 8 vCPUs (AMD EPYC).", "HSE06 relaxation, with a search for lower states, in our DFT code, 10 runs (48 to 49 atoms): 142 to 1,409 s each on 8 vCPUs (AMD EPYC, Intel Xeon).", "HSE06 band edges of the host in our DFT code, 2 runs (8 atoms): 15 to 27 s each on 16 vCPUs (Intel Xeon).", "HSE06 relaxation of the host's own cell in our DFT code (8 atoms): 22 s on 8 vCPUs (Intel Xeon).", "DD-RSH-CAM single point, with a search for lower states, in our DFT code, 2 runs (48 to 49 atoms): 393 to 421 s each on 8 vCPUs (AMD EPYC, Intel Xeon).", "DD-RSH-CAM relaxation, with a search for lower states, in our DFT code, 10 runs (48 to 49 atoms): 282 to 5,894 s each on 8 vCPUs (AMD EPYC, Intel Xeon).", "DD-RSH-CAM band edges of the host in our DFT code, 2 runs (8 atoms): 15 to 18 s each on 16 vCPUs (AMD EPYC).", "DD-RSH-CAM relaxation of the host's own cell in our DFT code (8 atoms): 57 s on 8 vCPUs (Intel Xeon).", "HSE06 single point of a reference in our DFT code (2 atoms): 29 s on 8 vCPUs (AMD EPYC).", "r²SCAN+rVV10 single point, with a search for lower states, in our DFT code, 3 runs (48 to 49 atoms): 69 to 92 s each on 8 vCPUs (AMD EPYC, Intel Xeon).", "r²SCAN+rVV10 single point of a reference in our DFT code (2 atoms): 6 s on 8 vCPUs (AMD EPYC)."]}